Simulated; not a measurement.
{"formula": "Cr5Ga", "space_group": "Cmmm", "property": "band gap", "method": {"name": "HSE06, without phonons or spin–orbit coupling", "program": "dft", "known_error": "In our tests HSE06 closed several narrow gaps, of up to 0.3 eV, and an optical one of 0.75 eV. A zero can also be false where the real crystal has a lower symmetry."}, "notes": ["The remaining notes are on the crystal's structure and ground state.", "r²SCAN puts the magnetic metals Cr, Fe and Co too low in energy beside many of their compounds, so one that has been made can seem unstable, most of all where that element is among its competing phases.", "r²SCAN can choose the wrong magnetic order, or give one to a crystal that really has none."], "caution": "The crystal's structure or ground state is in some doubt; see the notes after the results.", "structure": {"cell": {"a": 4.211, "b": 8.909, "c": 4.22}, "sites": [["Cr", "2a", 0, 0, 0], ["Cr", "4i", 0, 0.3292, 0], ["Cr", "4j", 0, 0.1739, 0.5], ["Ga", "2c", 0.5, 0, 0.5]], "relaxed_in": "r²SCAN", "starting_structure": "a calculated one from the Alexandria database"}, "values": {"band_gap_eV": 0.0}, "ground_state": {"method": "r²SCAN", "program": "dft", "energy_above_hull_meV_per_atom": 5, "band_gap_eV": 0.15, "magnetic_order": "antiferromagnetic"}, "notes_on_the_results": {"notes": ["The remaining notes are on the crystal's structure and ground state.", "Calculated moments can open a gap as narrow as this crystal's in one that is really a metal, as r²SCAN's do in TaSe₂, though a real gap may also be wider."]}, "run_times": {"this_property": ["HSE06 single point with band energies (12 atoms, 75 k-points, bands at 8 k-points, spin-polarised): 41 s on 16 vCPUs (AMD EPYC).", "HSE06 single point (12 atoms, 75 k-points, spin-polarised): 31 s on 16 vCPUs (AMD EPYC).", "Together these used 19 vCPU-minutes."]}}